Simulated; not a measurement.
{"material": "amorphous SiO₂/largely crystalline HfO₂ with an oxide layer of 75% Ac and 25% Ga", "family": "dipole layers between amorphous silica and largely crystalline hafnia", "design": {"dopant": "Ac", "codopant": "Ga", "share": 25}, "added_cations_1e14_per_cm2": {"Ac": 5.44, "Ga": 1.81}, "method": "Learned potentials made this structure. NEP89 quenched the two films, and PET-MAD relaxed them, and then, with every mass set to 25 u, melted the middle of the stack at 5000 K, held it at 3200 K for 4.5 ps, cooled it to 1400 K in 9 ps and then to 100 K, and relaxed it. r²SCAN at 500 eV (PAW, Γ point, dipole correction) then relaxed it for up to 12 steps, towards 0.12 eV/Å. Atoms tagged 0 stayed where the potentials put them, and those tagged 2 moved as one body. The undoped stacks' and crystalline oxides' values were calculated beforehand in the DFT code, with the same PAW files. A threshold shift is the vacuum step of a blank, which is the same stack with a layer of HfO₂, less this stack's.", "check_against_measurements": "This method missed its check: for six elements, differences between mean shifts were 0.32 V off, where 0.25 was allowed and predicting no change gives 0.44. That supports a large change's direction, and not its size. The other quantities are unchecked. No measured shift was compared for Ac. No measured shift was compared for Ga.", "limits": "There is no silicon channel, gate metal or fixed charge, and the layer was put at the interface by hand. The potentials have no explicit long-range electrostatics. PET-MAD's energies favour large dipoles more than r²SCAN's do, so it probably exaggerates differences between layers. The slab's free faces can set its gap. The melt's height is fixed by an assumed volume for each oxide, which the added thickness mostly repeats.", "note": "This is one small glass. Its step scatters from glass to glass by 0.6 to 1.2 V, depending on the layer, so only the mean of many is a prediction. A state's shares are as the DFT code divides it among the atoms, and another division would give other shares.", "zero_of_the_shifts": "The blank only adds HfO₂ to HfO₂, which should shift nothing, yet its vacuum step lies 0.26 ± 0.05 V from that of the stack with no layer, for an unknown cause. So the zero of these shifts is unsure by about that much, and those from the blank were mostly more negative than the measured ones.", "threshold_shift_of_all_cells_V": {"mean": -0.491, "standard_error": 0.072, "cells": 126, "mean_from_the_stack_with_no_layer": -0.238}, "r2SCAN": {"vacuum_step_hafnia_less_silica_eV": -0.138, "slab_gap_eV": 3.742, "highest_filled_state_shares": {"O": 0.95, "Si": 0.0, "Hf": 0.04, "Ac": 0.0, "Ga": 0.0}, "lowest_empty_state_shares": {"O": 0.62, "Si": 0.06, "Hf": 0.16, "Ac": 0.07, "Ga": 0.09}, "threshold_shift_V": -1.277, "largest_force_left_eV_per_angstrom": 0.111, "dopants": {"Ac": {"effective_coordination_number": 5.27, "oxygen_bond_angstrom": 2.517, "share_of_its_oxygens_on_Si": 0.1, "share_of_its_oxygens_on_Hf": 0.9}, "Ga": {"effective_coordination_number": 3.93, "oxygen_bond_angstrom": 1.843, "share_of_its_oxygens_on_Si": 0.43, "share_of_its_oxygens_on_Hf": 0.71}}, "Si_O_Si_bridges": 44, "oxygens_on_one_Si": 8, "O_O_bonds": 0}, "structure_from_the_learned_potentials": {"cell_angstrom": [10.5, 10.5, 30.0], "elements": "O O O O O Si Si O Si Si Si O Si Si O O O Si O Si Si O O Si Si Si O O O O O Si O O O O O O O O Si O O O Si O O O O O O O O Si O O O Si Si O Si Si Si O Si O Si O O O O O Hf O O O Hf O Hf O O O O O O O Hf O O O Hf Hf O O O O Hf O O O O O O Hf Hf O Hf O Hf O O Hf O O Hf Hf O O Hf O Hf O Hf O Hf O Hf O O Hf O Hf O O Hf O O O O O O O Hf Hf O Ac O Ga O O O Ac Ac Ac O O Ac Ac O Ga O O O O", "tags": "10101100000011110010110100110001001100111010000101011100101101001011011021122222121211221221222121211111111222211122211221121112221212122121121111111111111111111111", "positions_angstrom": [[9.537, 7.392, 10.56], [6.463, 9.793, 5.492], [8.505, 6.205, 12.721], [7.145, 3.904, 5.873], [5.86, 5.696, 12.68], [9.277, 0.841, 9.217], [5.062, 9.721, 6.33], [4.737, 3.018, 6.416], [2.286, 0.317, 6.41], [1.471, 7.931, 7.679], [6.609, 5.971, 8.765], [3.157, 4.156, 8.146], [2.187, 5.84, 11.945], [9.573, 6.07, 11.483], [1.18, 8.214, 9.3], [2.732, 4.925, 13.129], [5.326, 6.929, 8.391], [5.747, 4.28, 6.608], [2.833, 7.318, 12.031], [3.699, 2.698, 7.606], [0.061, 8.664, 10.406], [5.009, 3.642, 11.048], [3.79, 0.089, 5.774], [6.262, 4.598, 11.51], [8.681, 3.822, 6.441], [6.807, 9.943, 8.76], [9.769, 10.001, 9.969], [0.396, 0.435, 13.723], [4.597, 8.189, 6.22], [6.177, 4.528, 8.159], [0.676, 4.201, 8.785], [4.26, 2.332, 10.375], [8.748, 3.639, 8.061], [8.982, 10.395, 5.553], [0.535, 5.94, 12.249], [6.773, 5.611, 10.336], [1.889, 9.407, 7.121], [8.011, 6.479, 8.045], [9.732, 2.211, 9.981], [7.65, 0.81, 9.123], [2.17, 4.128, 9.442], [4.516, 2.015, 8.825], [3.873, 7.601, 14.412], [9.978, 0.842, 7.769], [9.97, 1.032, 6.153], [5.452, 10.163, 7.869], [8.366, 7.775, 5.73], [2.664, 2.818, 10.382], [2.732, 6.909, 7.427], [0.548, 8.958, 11.919], [0.962, 0.732, 5.546], [0.561, 8.427, 14.617], [2.579, 9.615, 13.34], [0.947, 9.45, 13.42], [9.45, 2.54, 5.794], [2.49, 1.681, 7.283], [6.83, 7.609, 14.368], [7.912, 9.303, 6.071], [5.707, 10.186, 11.573], [6.289, 9.463, 10.224], [9.066, 6.73, 6.785], [7.118, 6.239, 13.604], [4.341, 6.862, 7.081], [4.889, 5.607, 6.176], [3.558, 8.379, 13.006], [9.337, 5.275, 6.103], [9.722, 3.714, 9.355], [4.852, 9.029, 12.31], [0.046, 7.358, 7.115], [2.371, 5.393, 10.411], [9.362, 4.757, 10.554], [7.828, 9.237, 7.705], [9.553, 9.408, 22.968], [1.414, 5.922, 19.934], [4.094, 3.655, 16.164], [0.166, 0.658, 22.688], [6.885, 7.658, 24.059], [5.734, 2.408, 24.498], [4.294, 2.406, 22.978], [2.925, 9.4, 24.441], [5.9, 6.66, 16.999], [0.481, 5.908, 24.504], [9.411, 6.033, 16.529], [5.734, 5.911, 24.498], [9.586, 7.632, 18.668], [1.546, 2.551, 20.342], [6.886, 4.159, 24.064], [2.924, 5.903, 24.452], [4.104, 9.752, 20.634], [0.167, 4.156, 22.691], [9.551, 2.408, 22.971], [7.592, 5.533, 16.962], [2.888, 0.656, 22.493], [5.414, 4.156, 22.682], [2.925, 2.399, 24.457], [5.792, 9.976, 15.431], [9.552, 5.908, 22.967], [4.14, 2.405, 20.81], [0.482, 2.406, 24.508], [9.267, 5.907, 20.88], [6.921, 2.838, 20.151], [1.614, 3.132, 14.85], [9.105, 9.421, 20.825], [4.417, 0.361, 16.867], [2.493, 4.41, 20.486], [9.365, 2.286, 20.84], [10.482, 1.896, 19.23], [5.415, 7.654, 22.673], [4.297, 5.904, 22.978], [2.891, 7.644, 22.492], [8.173, 2.412, 24.436], [0.269, 5.879, 18.318], [4.18, 8.93, 17.24], [7.401, 5.423, 19.009], [1.634, 7.654, 24.077], [1.632, 4.153, 24.084], [8.142, 4.158, 22.479], [1.163, 4.611, 16.951], [8.399, 7.678, 20.291], [8.141, 0.662, 22.479], [6.882, 0.659, 24.061], [4.211, 5.58, 20.693], [2.876, 0.891, 20.3], [8.173, 9.409, 24.429], [2.402, 3.01, 16.964], [3.023, 4.047, 18.619], [8.432, 4.118, 20.324], [2.889, 4.146, 22.5], [0.483, 9.406, 24.505], [4.298, 9.404, 22.97], [6.093, 1.145, 17.757], [1.634, 0.654, 24.079], [7.288, 3.594, 12.257], [0.17, 7.659, 22.683], [7.755, 1.677, 16.847], [5.734, 9.408, 24.491], [8.174, 5.912, 24.431], [1.135, 0.156, 19.327], [8.144, 7.656, 22.476], [9.899, 3.92, 18.886], [1.352, 7.257, 17.241], [5.412, 0.658, 22.676], [0.148, 1.848, 15.042], [5.312, 8.018, 15.677], [9.172, 3.062, 14.797], [0.946, 6.003, 15.035], [7.23, 5.093, 14.788], [7.076, 0.283, 14.339], [6.902, 0.132, 12.559], [8.8, 0.932, 18.375], [8.585, 0.41, 15.473], [5.313, 3.629, 18.748], [7.108, 0.424, 20.331], [0.258, 9.286, 17.411], [0.574, 1.682, 17.022], [6.502, 2.054, 14.796], [4.393, 7.684, 19.507], [3.865, 2.927, 13.984], [3.187, 1.185, 15.624], [7.564, 3.39, 14.05], [6.634, 8.412, 19.764], [3.412, 1.395, 18.307], [7.345, 3.58, 17.079], [4.707, 1.024, 11.271]]}, "structure_after_r2SCAN": {"cell_angstrom": [10.5, 10.5, 30.0], "elements": "O O O O O Si Si O Si Si Si O Si Si O O O Si O Si Si O O Si Si Si O O O O O Si O O O O O O O O Si O O O Si O O O O O O O O Si O O O Si Si O Si Si Si O Si O Si O O O O O Hf O O O Hf O Hf O O O O O O O Hf O O O Hf Hf O O O O Hf O O O O O O Hf Hf O Hf O Hf O O Hf O O Hf Hf O O Hf O Hf O Hf O Hf O Hf O O Hf O Hf O O Hf O O O O O O O Hf Hf O Ac O Ga O O O Ac Ac Ac O O Ac Ac O Ga O O O O", "tags": "10101100000011110010110100110001001100111010000101011100101101001011011021122222121211221221222121211111111222211122211221121112221212122121121111111111111111111111", "positions_angstrom": [[9.488, 7.413, 10.438], [6.463, 9.793, 5.492], [8.464, 6.27, 12.608], [7.145, 3.904, 5.873], [5.808, 5.719, 12.606], [9.259, 0.86, 9.214], [5.062, 9.721, 6.33], [4.737, 3.018, 6.416], [2.286, 0.317, 6.41], [1.471, 7.931, 7.679], [6.609, 5.971, 8.765], [3.157, 4.156, 8.146], [2.174, 5.952, 11.838], [9.545, 6.12, 11.402], [1.176, 8.239, 9.28], [2.725, 5.067, 13.027], [5.326, 6.929, 8.391], [5.747, 4.28, 6.608], [2.817, 7.432, 11.864], [3.699, 2.698, 7.606], [0.024, 8.674, 10.363], [4.967, 3.701, 10.966], [3.79, 0.089, 5.774], [6.229, 4.627, 11.458], [8.681, 3.822, 6.441], [6.807, 9.943, 8.76], [9.737, 10.011, 9.93], [0.387, 0.622, 13.433], [4.597, 8.189, 6.22], [6.177, 4.528, 8.159], [0.676, 4.201, 8.785], [4.25, 2.352, 10.363], [8.748, 3.639, 8.061], [8.982, 10.395, 5.553], [0.524, 6.039, 12.117], [6.78, 5.648, 10.317], [1.889, 9.407, 7.121], [8.011, 6.479, 8.045], [9.726, 2.219, 9.978], [7.634, 0.829, 9.091], [2.169, 4.136, 9.437], [4.516, 2.015, 8.825], [3.769, 7.672, 14.303], [9.978, 0.842, 7.769], [9.97, 1.032, 6.153], [5.452, 10.163, 7.869], [8.366, 7.775, 5.73], [2.649, 2.825, 10.37], [2.732, 6.909, 7.427], [0.476, 8.947, 11.875], [0.962, 0.732, 5.546], [0.512, 8.686, 14.572], [2.536, 9.713, 13.171], [0.905, 9.606, 13.307], [9.45, 2.54, 5.794], [2.49, 1.681, 7.283], [6.777, 7.706, 14.196], [7.912, 9.303, 6.071], [5.718, 10.217, 11.542], [6.283, 9.457, 10.201], [9.066, 6.73, 6.785], [7.077, 6.318, 13.491], [4.341, 6.862, 7.081], [4.889, 5.607, 6.176], [3.504, 8.459, 12.901], [9.337, 5.275, 6.103], [9.722, 3.719, 9.355], [4.848, 9.088, 12.282], [0.046, 7.358, 7.115], [2.388, 5.443, 10.324], [9.34, 4.773, 10.519], [7.828, 9.237, 7.705], [9.456, 9.497, 22.752], [1.391, 6.019, 19.767], [4.084, 3.758, 16.036], [0.068, 0.747, 22.472], [6.787, 7.746, 23.843], [5.636, 2.497, 24.282], [4.196, 2.495, 22.762], [2.828, 9.488, 24.224], [5.88, 6.725, 16.778], [0.384, 5.997, 24.288], [9.41, 6.17, 16.32], [5.636, 6.0, 24.282], [9.446, 7.677, 18.46], [1.459, 2.636, 20.17], [6.788, 4.248, 23.848], [2.826, 5.992, 24.236], [4.017, 9.863, 20.444], [0.069, 4.245, 22.475], [9.453, 2.497, 22.754], [7.613, 5.653, 16.796], [2.791, 0.745, 22.277], [5.316, 4.245, 22.466], [2.827, 2.487, 24.241], [5.855, 10.048, 15.339], [9.454, 5.997, 22.751], [4.044, 2.515, 20.602], [0.384, 2.494, 24.292], [9.192, 5.998, 20.672], [6.858, 2.943, 19.915], [1.633, 3.23, 14.707], [8.982, 9.486, 20.598], [4.384, 0.457, 16.706], [2.438, 4.472, 20.289], [9.289, 2.378, 20.635], [10.417, 1.994, 19.036], [5.318, 7.743, 22.456], [4.199, 5.993, 22.761], [2.794, 7.733, 22.276], [8.075, 2.501, 24.22], [0.225, 6.006, 18.174], [4.124, 9.023, 17.039], [7.358, 5.526, 18.82], [1.536, 7.742, 23.861], [1.534, 4.242, 23.868], [8.044, 4.247, 22.263], [1.153, 4.747, 16.797], [8.255, 7.753, 20.081], [8.044, 0.751, 22.263], [6.785, 0.748, 23.845], [4.141, 5.657, 20.503], [2.792, 0.992, 20.087], [8.075, 9.498, 24.212], [2.357, 3.111, 16.788], [2.956, 4.12, 18.433], [8.374, 4.204, 20.116], [2.791, 4.235, 22.284], [0.385, 9.495, 24.289], [4.201, 9.493, 22.754], [6.041, 1.283, 17.58], [1.536, 0.743, 23.863], [7.248, 3.604, 12.151], [0.072, 7.748, 22.467], [7.705, 1.775, 16.686], [5.636, 9.497, 24.275], [8.076, 6.001, 24.215], [1.061, 0.264, 19.12], [8.046, 7.745, 22.26], [9.85, 4.015, 18.68], [1.318, 7.396, 17.16], [5.314, 0.747, 22.46], [0.144, 1.967, 14.838], [5.255, 8.106, 15.542], [9.248, 3.234, 14.54], [1.02, 6.169, 14.946], [7.213, 5.172, 14.658], [7.123, 0.341, 14.236], [6.948, 0.162, 12.464], [8.761, 0.999, 18.179], [8.649, 0.518, 15.322], [5.273, 3.814, 18.517], [6.985, 0.517, 20.114], [0.053, 9.402, 17.195], [0.553, 1.816, 16.823], [6.546, 2.123, 14.665], [4.184, 7.77, 19.336], [3.91, 3.048, 13.85], [3.239, 1.266, 15.393], [7.59, 3.475, 13.941], [6.504, 8.494, 19.536], [3.351, 1.484, 18.1], [7.409, 3.685, 16.879], [4.724, 1.061, 11.25]]}, "run_times": ["melt and quench of 2 cells with the learned potential PET-MAD, 64 runs (164 atoms): 3,773 to 7,438 s each on 4 vCPUs (AMD EPYC).", "r²SCAN relaxation, 128 runs (164 atoms): 340 to 8,489 s each on 16 vCPUs (AMD EPYC, Intel Xeon).", "HSE06 single point, 4 runs (164 atoms): 819 to 1,460 s each on 16 vCPUs (AMD EPYC)."]}